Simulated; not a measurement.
{"formula": "Ca2FeTaO6", "space_group": "P2_1/m", "property": "effective masses", "method": {"name": "r²SCAN+U without spin–orbit coupling or phonons, as the bare bands' conductivity masses, averaged over each edge's carriers at 300 K", "program": "The DFT code and BoltzTraP2 26.3.1"}, "notes": ["A carrier's mass is the harmonic mean over directions.", "The distance to the next band is the least at one k-point, among the states within 0.1 eV of the edge.", "The moments are held in their order, which a real crystal may have lost at 300 K. Another order, even of nearly the same energy, can halve or double a heavy mass.", "Values are capped at 50 mₑ. A heavier mass is only rough, and the interpolation's noise can make it far too light.", "These masses can depend strongly on the U, and with the same U two codes differed by a quarter in one of our tests. Real carriers in such a crystal may hop as small polarons, which are left out.", "The remaining notes are on the crystal's structure and ground state.", "In our tests on oxides, the gap in r²SCAN with a U missed measured ones by 0.5 eV on average, and was about as often too wide as too narrow.", "r²SCAN+U can choose the wrong magnetic order, or give one to a crystal that really has none."], "caution": "Some of these results are doubtful; see the notes after them.", "values": {"electron_mass_mₑ": 5.8, "electron_masses_by_direction_mₑ": {"at 4° from a": 2.3, "at 4° from the normal to the ab plane": 15, "along b": "over 50"}, "electron_density_of_states_mass_mₑ": 6.6, "effective_density_of_conduction_states_at_300_K_per_cm3": 4.2e+20, "distance_to_the_next_conduction_band_of_its_spin_eV": 0.0, "hole_mass_mₑ": 1.9, "hole_masses_by_direction_mₑ": {"along b": 0.77, "at 8° from a": 5.0, "at 8° from the normal to the ab plane": 16}, "hole_density_of_states_mass_mₑ": 4.2, "effective_density_of_valence_states_at_300_K_per_cm3": 2.1e+20, "distance_to_the_next_valence_band_of_its_spin_eV": 0.0}, "structure": {"cell": {"a": 5.433, "b": 7.72, "c": 5.597, "beta": 90.21}, "sites": [["Ca", "2e", 0.0126, 0.25, 0.4364], ["Ca", "2e", 0.493, 0.25, 0.9589], ["Fe", "2a", 0, 0, 0], ["Ta", "2d", 0.5, 0, 0.5], ["O", "2e", 0.5922, 0.25, 0.5283], ["O", "2e", 0.9132, 0.25, 0.0272], ["O", "4f", 0.2084, 0.0456, 0.6972], ["O", "4f", 0.3042, 0.0476, 0.2104]], "relaxed_in": "r²SCAN+U (U = 2.5 eV on Fe)", "starting_structure": "a calculated one from the Materials Project"}, "ground_state": {"method": "r²SCAN+U", "program": "dft", "energy_above_hull_meV_per_atom": 16, "magnetic_order": "antiferromagnetic"}, "notes_on_the_results": {"notes": ["Electrons: 2.30 mₑ at 4° from a, 14.9 at 4° from the normal to the ab plane and 58 along b, with a harmonic mean of 5.77. Their density-of-states mass, with all bands and valleys, is 6.56 mₑ. At the edge's own wavevector, the next band of its spin lies 0.04 eV higher. Among the states within 0.1 eV of the edge, that vertical distance falls to zero.", "Two bands of one spin meet at the valence top, to within 5 meV.", "The magnetic cell is twice as large as the crystal's primitive cell. That folds the bands, so the next band can be the same one, brought from another wavevector.", "The remaining notes are on the crystal's structure and ground state.", "The crystal lies 16 meV per atom above another structure of this formula, one built by analogy with a form of Sr₂FeTaO₆, in space group P2_1/c."], "on_the_method": {"known_error": "We have no test on magnets or on bands as narrow as its electrons', whose masses depend strongly on the functional and the U, and whose real carriers often hop as small polarons."}}, "run_times": {"this_property": ["r²SCAN+U single point with band energies, 5 runs (40 atoms, 105 k-points, spin-polarised): from 57 s (bands at 40 k-points) to 3.4 min (bands at 320 k-points) on 16 vCPUs (AMD EPYC), summing to 11 min.", "BoltzTraP2, band interpolation and Boltzmann transport (40 atoms, 16 bands, 515 irreducible k-points): 8 s on 4 vCPUs (AMD EPYC).", "Together these used 2.9 vCPU-hours."]}}